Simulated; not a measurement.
{"formula": "Ba2CuO2F", "space_group": "R-3m", "property": "Seebeck coefficient against doping and temperature", "of": {"carriers": "electrons"}, "method": {"name": "Boltzmann equation at a constant relaxation time, on HSE06's bands with spin–orbit coupling, as our own script fitted them to its levels and r²SCAN's", "program": "The DFT code and BoltzTraP2 26.3.1", "known_error": "In our only tests with gaps over 1 eV in r²SCAN, on three oxides and TiCoSb, whose gaps reach 2.2 eV, it fell short of all 14 measured coefficients, typically by a third. Our checks add no k-points between the lines that a note describes, so a value can occasionally be off by several times what they show, above all where many bands cross near an edge, as in a supercell."}, "notes": ["Each mass is that of one parabolic band with as many electrons and the same conductivity or Seebeck coefficient.", "The values without an axis are for grains of all orientations side by side.", "While one sign of carrier conducts, the coefficient depends on how the relaxation time changes with energy, and not on its length. The second set of values has scattering in proportion to the density of states, which in doped crystals missed measurements by more, nearly always falling short, and sometimes had the wrong sign.", "Doping only moves the Fermi level in the static crystal's bands, which is crude at 10²¹ per cm³. Phonon drag and polarons are left out, and whether the crystal can be so doped or so heated isn't calculated.", "The remaining notes are on the crystal's structure and ground state.", "r²SCAN binds monovalent Cu in oxides too weakly against divalent Cu and the metal, by about 0.1 eV for each Cu atom in our test against measurement. So it makes Cu₂O unstable against CuO and Cu, though the real one is stable.", "r²SCAN puts Cu's and Ag's filled d levels too high, so such a compound's gap is typically 0.8 to 1.5 eV too narrow, and can close."], "caution": "Some of these results are doubtful; see the notes after them.", "values": {"net_doping_per_cm3": [1e+18, 1e+19, 1e+20, 1e+21], "seebeck_coefficient_microvolt_per_K": {"300 K": [-632, -434, -239, -78], "600 K": [-715, -517, -320, -138], "900 K": [-762, -564, -366, -176]}, "seebeck_coefficient_with_scattering_by_density_of_states_microvolt_per_K": {"300 K": [-598, -400, -206, -48], "600 K": [-672, -473, -276, -95], "900 K": [-718, -520, -322, -135]}, "seebeck_coefficient_by_axis_microvolt_per_K": {"a": {"300 K": [-631, -433, -238, -79], "600 K": [-713, -515, -318, -134], "900 K": [-755, -557, -359, -167]}, "c": {"300 K": [-636, -438, -243, -77], "600 K": [-722, -524, -327, -150], "900 K": [-784, -585, -388, -204]}}, "conductivity_over_relaxation_time_1e18_per_ohm_m_s": {"300 K": [0.026, 0.26, 2.5, 24], "600 K": [0.024, 0.24, 2.4, 22], "900 K": [0.022, 0.22, 2.2, 20]}, "conductivity_over_relaxation_time_by_axis_1e18_per_ohm_m_s": {"a": {"300 K": [0.03, 0.3, 3.0, 28], "600 K": [0.028, 0.28, 2.7, 25], "900 K": [0.025, 0.25, 2.4, 23]}, "c": {"300 K": [0.017, 0.17, 1.7, 17], "600 K": [0.017, 0.17, 1.7, 16], "900 K": [0.016, 0.16, 1.6, 16]}}, "fermi_level_above_the_conduction_band_bottom_eV": {"300 K": [-0.13, -0.07, 0.0, 0.11], "600 K": [-0.31, -0.19, -0.07, 0.09], "900 K": [-0.51, -0.33, -0.15, 0.06]}, "conductivity_mass_in_electron_masses": {"300 K": [1.1, 1.1, 1.1, 1.2], "600 K": [1.2, 1.2, 1.2, 1.3], "900 K": [1.3, 1.3, 1.3, 1.4]}, "seebeck_mass_in_electron_masses": {"300 K": [2.9, 2.9, 2.9, 2.7], "600 K": [2.8, 2.8, 2.8, 2.7], "900 K": [2.7, 2.7, 2.7, 2.6]}, "highest_power_factor_over_relaxation_time_1e10_W_per_m_K2_s": {"300 K": 18, "600 K": 43, "900 K": 63}, "doping_at_that_power_factor_per_cm3": {"300 K": 3e+20, "600 K": 8e+20, "900 K": 1e+21}, "seebeck_coefficient_at_that_power_factor_microvolt_per_K": {"300 K": -147, "600 K": -154, "900 K": -176}, "gap_of_these_bands_eV": 3.82}, "structure": {"cell": {"a": 4.224, "c": 25.057}, "sites": [["Ba", "6c", 0, 0, 0.2329], ["Cu", "3a", 0, 0, 0], ["O", "6c", 0, 0, 0.0714], ["F", "3b", 0, 0, 0.5]], "relaxed_in": "r²SCAN", "starting_structure": "a calculated one, made by putting other elements into a structure from the Materials Project or the Crystallography Open Database and relaxing it with the learned potential PET-OMat"}, "ground_state": {"method": "r²SCAN", "program": "dft", "energy_above_hull_meV_per_atom": 23, "magnetic_order": "none"}, "notes_on_the_results": {"notes": ["The bands are r²SCAN's, corrected by a fit to HSE06's own levels at 56 k-points. Near the edges the fit misses a point that is left out of it by about 3 meV, on average.", "The bands have a gap of 3.82 eV, against a gap of 2.52 eV in r²SCAN with spin–orbit coupling.", "Within 0.3 eV of their bottom, the conduction bands have minima at the zone-boundary point k = (0, 0.5, 1) (3 valleys) and at Γ (one valley, 0.19 eV higher). Here k is in the reciprocal axes of the conventional cell. Valleys with a barrier of under 15 meV between them count as one. Where two bands cross, the interpolation can make the crossing look like a valley.", "The sums count the calculated bands' states within 1.2 eV of the band edges, with BoltzTraP2's limit on the Fermi function's argument (fd._FD_XMAX) set to 60. For the second set, our script finds the mean squared velocity at each energy in bins of 0.005 meV, on up to eight randomly shifted k-meshes.", "BoltzTraP2 interpolated the bands from 819 k-points that symmetry leaves distinct, and misses further points near the edges by about 1 meV. The crystal's lattice planes lie up to 8.4 Å apart, so each k-point near a band edge was put on a line of 16 across the zone, at right angles to those planes. As a check, the sums were repeated with lines of half as many, and with a Fourier series that is smoother from one line to the next, each time with other random shifts. That changes the given tables of Seebeck coefficients and conductivities by 1% or less, with a coefficient's size taken as at least 86 μV/K and at most 500.", "The highest power factor is sought among the dopings of 10¹⁷ to 10²¹ per cm³ that give the coefficient the carriers' own sign, and leave the Fermi level within 0.5 eV of the gap. At 900 K it is still rising at one of those limits."]}, "run_times": {"this_property": ["r²SCAN+SOC single point with band energies, 2 runs (6 atoms, 100 k-points): 9 s (bands at 48 k-points) and 17 s (bands at 120 k-points) on 16 vCPUs (Intel Xeon).", "r²SCAN+SOC single point with band energies, 2 runs (6 atoms, 100 k-points): 7 s (bands at 7 k-points) and 8 s (bands at 8 k-points) on 4 vCPUs (Intel Xeon).", "Gaussian-process model of a hybrid's correction to the bands, 3 runs: 1 s each on 4 vCPUs (Intel Xeon), summing to 3 s.", "HSE06+SOC single point with band energies, 2 runs (6 atoms, 49 k-points, light settings): 42 s (bands at 20 k-points) and 44 s (bands at 28 k-points) on 16 vCPUs (AMD EPYC).", "r²SCAN+SOC single point with band energies, 4 runs (6 atoms, 100 k-points): from 13 s (bands at 170 k-points) to 17 s (bands at 171 k-points) on 16 vCPUs (Intel Xeon), summing to 57 s.", "BoltzTraP2, band interpolation and Boltzmann transport, 3 runs (6 atoms, 5 bands): from 17 s (415 irreducible k-points) to 24 s (819 irreducible k-points) on 4 vCPUs (AMD EPYC), summing to 62 s.", "BoltzTraP2, band interpolation and search for valleys (6 atoms, 5 bands, 143 irreducible k-points): 4 s on 4 vCPUs (AMD EPYC).", "Together these used 51 vCPU-minutes."]}}